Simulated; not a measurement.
{"formula": "YScPtAu", "space_group": "F-43m", "property": "optical response and colour of a metal", "method": {"name": "r²SCAN", "program": "dft", "known_error": "In our tests on 21 metals, its reflectance near 633 nm missed the measured one by 4 percentage points in the median, but by 19 to 28 in copper, TiN and AuAl₂, and in an earlier test by 38 in VN."}, "notes": ["The spectrum is that of independent particles, without local fields or spin–orbit coupling. The free electrons' damping isn't calculated, but taken as 0.1 eV. The transitions between bands are smeared by 0.1 eV, and their lifetimes, which would smooth peaks and dips, are left out.", "A reflectance is a flat surface's at normal incidence, and the colour is that of its mirror reflection in daylight. They and ε are means over polarisations. The film is free-standing and has that mean ε, and the sunlight is AM1.5G. The sphere is far smaller than the wavelength, and a value for a range is a mean over photon energy. The dip is the lowest clear local minimum from 390 to 750 nm, and its place is only rough.", "r²SCAN puts the filled d bands of Au too high, so any transitions from them begin too low, in a true metal by some tenths of an eV.", "The lowest plasmon is taken as the first energy at which ε₁ rises through zero with an ε₂ under 2, or under 5 if that zero is sharp. The strongest peak of energy loss can lie far higher. Over 8 eV ε₁ often grazes zero, so the plasmon can be many eV wide, and another zero could have counted. Its energy hasn't been tested against measurement."], "values": {"unscreened_plasma_energy_of_free_electrons_eV": 5.95, "lowest_plasmon_eV": 12.13, "interband_onset_eV": null, "reflectance_percent": {"450 nm": 24, "550 nm": 41, "633 nm": 54, "650 nm": 57}, "permittivity_at_633_nm": {"ε1": -4.2, "ε2": 6.3}, "dip_in_reflectance": {"wavelength_nm": 430, "reflectance_percent": 21}, "interband_ε2": {"0.5 eV": 41, "0.75 eV": 17, "1 eV": 11, "1.25 eV": 7.4, "1.5 eV": 7.1, "2 eV": 5.8, "3 eV": 4.4, "5 eV": 13}, "plasmonic_quality_−ε1/ε2_at_633_nm": 0.67, "colour_CIELAB": {"L*": 70, "a*": 5, "b*": 23, "C*": 24}, "sunlight_absorbed_by_an_opaque_piece_percent": 38, "daylight_through_a_10_nm_film_percent": 56, "absorption_of_a_small_sphere_in_water_um2_per_um3": {"400 to 700 nm": 30, "700 to 1350 nm": 7.2}, "mean_interband_ε2_from_800_to_2500_nm": 13}, "structure": {"cell": {"a": 6.879}, "sites": [["Y", "4a", 0, 0, 0], ["Sc", "4b", 0.5, 0.5, 0.5], ["Pt", "4c", 0.25, 0.25, 0.25], ["Au", "4d", 0.75, 0.75, 0.75]], "relaxed_in": "r²SCAN", "starting_structure": "a calculated one from the Alexandria database"}, "ground_state": {"method": "r²SCAN", "program": "dft", "energy_above_hull_meV_per_atom": 92, "magnetic_order": "none"}, "notes_on_the_results": {"notes": ["The mean ε₁ first rises through zero at 2.45 eV, but with an ε₂ of 5.1 that is too damped to count as a plasmon. The lowest zero that is sharp, or has little loss, is the plasmon at 12.13 eV.", "Up to 8 eV, the mean ε₂ of the transitions between bands has a local peak of 13 at 4.9 eV. It is already over 1 at 0.3 eV, the lowest energy that is looked at, so no onset is given. A clear window, in which it stays under 1 just above the plasmon, is looked for only where the plasmon lies under 5 eV.", "Between 0.5 and 5 eV, a small sphere of it in water absorbs with its most prominent peak at 2.29 eV, where its cross-section for each volume is 38 μm² per μm³ and ε is −1.4 + 5.6i. The sphere's plasmon needs ε₁ near −3.5 and a small ε₂."]}, "run_times": {"this_property": ["r²SCAN single point with independent-particle optics (4 atoms, 9×9×9 k-mesh, 70 bands, k·p interpolation between the k-points): 32 s on 4 vCPUs (Intel Xeon)."]}}